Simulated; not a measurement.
{"formula": "ScZr3Fe", "space_group": "Pnma", "property": "plasma frequency and Fermi velocity", "method": {"name": "r²SCAN", "program": "The DFT code and BoltzTraP2 26.3.1", "known_error": "In our tests on 28 metals, its plasma frequencies missed the measured ones by 13% in the median and were mostly too high, most of all in the magnets Fe and FeSn, at 1.7 and 2.6 times the measured."}, "notes": ["BoltzTraP2 interpolated the bands from 600 irreducible k-points. The sums over the Fermi surface are at 300 K, without spin–orbit coupling. The plasma frequency is Drude's, unscreened. All electrons are taken to have one mean free path λ, which isn't calculated. Correlations that make electrons heavier are left out.", "These are the figures of the magnetic order that is given, and can change much with that order.", "The remaining notes are on the crystal's structure and ground state.", "r²SCAN puts the magnetic metals Cr, Fe and Co too low in energy beside many of their compounds, so one that has been made can seem unstable, most of all where that element is among its competing phases.", "r²SCAN can give a metal moments that are too large, or that the real one lacks, and can choose the wrong order."], "structure": {"cell": {"a": 10.549, "b": 3.246, "c": 12.478}, "sites": [["Sc", "4c", 0.1881, 0.25, 0.0109], ["Zr", "4c", 0.0411, 0.25, 0.6028], ["Zr", "4c", 0.2826, 0.25, 0.7559], ["Zr", "4c", 0.4683, 0.25, 0.3219], ["Fe", "4c", 0.1515, 0.25, 0.408]], "relaxed_in": "r²SCAN", "starting_structure": "a calculated one from the Alexandria database"}, "values": {"plasma_frequency_eV": 1.85, "rms_fermi_velocity_1e5_m_per_s": 1.79, "resistivity_times_mean_free_path_1e-16_ohm_m2": 29.1, "lowest_plasma_frequency_eV": 1.37, "highest_plasma_frequency_eV": 2.5, "resistivity_times_mean_free_path_along_best_axis_1e-16_ohm_m2": 18.2, "resistivity_times_mean_free_path_along_worst_axis_1e-16_ohm_m2": 41.7}, "ground_state": {"method": "r²SCAN", "program": "dft", "energy_above_hull_meV_per_atom": 132, "magnetic_order": "antiferromagnetic"}, "notes_on_the_results": {"notes": ["The plasma frequency is 2.50 eV along b, 1.46 along a and 1.37 along c, with a root mean square of 1.85. On their own k-mesh, these sums have 0.87 states per eV and atom at the Fermi level.", "The resistivity times λ is 18.2 × 10⁻¹⁶ Ω m² along b, 41.6 along a and 41.7 along c, with a harmonic mean of 29.1."]}, "run_times": {"this_property": ["r²SCAN single point with band energies, 8 runs (20 atoms, 216 k-points, spin-polarised): from 2.9 min (bands at 44 k-points) to 12 min (bands at 320 k-points) on 16 vCPUs (Intel Xeon), summing to 49 min.", "BoltzTraP2, band interpolation and Boltzmann transport, 4 runs (20 atoms, 32 bands): from 6 s (240 irreducible k-points) to 8 s (600 irreducible k-points) on 4 vCPUs (AMD EPYC), summing to 28 s.", "Together these used 13 vCPU-hours."]}}